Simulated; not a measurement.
{"formula": "Mg3Ga4", "space_group": "Immm", "property": "relaxed structure and formation energy", "method": {"name": "r²SCAN", "program": "dft", "known_error": "On alloys and other crystals with few anions or none in our tests, it missed measured formation enthalpies by 0.05 eV per atom and volumes by 1.5% on average. Its competing phases and elements may have used any of our builds. Put on one zero, their energies agreed within 0.13 meV per atom in nine of ten, but about one magnetic run in fifty ended in another state."}, "notes": ["A learned potential took the relaxation's first steps, and DFT finished it. No distortion of lower symmetry was looked for, except any that an order of spins or orbitals brings, so the crystal may be unstable against one.", "The hull is built from a list of measured and predicted phases of these elements, in the same method. Most of those were relaxed by a learned potential and then loosely by DFT, which in a few left the potential's cell as it was.", "The states at the Fermi level are averaged over about 0.1 eV.", "A label such as Mg1 counts that element's sites, in the structure's order.", "The formation energy is relative to hcp Mg and α-Ga.", "Our list of phases has no other structure of this formula, so none was compared."], "caution": "Some of these results are doubtful; see the notes after them.", "structure": {"cell": {"a": 3.062, "b": 3.972, "c": 21.216}, "sites": [["Mg", "2a", 0, 0, 0], ["Mg", "4i", 0, 0, 0.144], ["Ga", "4i", 0, 0, 0.2817], ["Ga", "4i", 0, 0, 0.4285]], "relaxed_in": "r²SCAN", "before_relaxation": {"source": "a calculated one from the Alexandria database", "space_group": "Immm", "cell": {"a": 3.032, "b": 4.043, "c": 21.841}, "sites": [["Mg", "2a", 0, 0, 0], ["Mg", "4i", 0, 0, 0.1432], ["Ga", "4i", 0, 0, 0.2837], ["Ga", "4i", 0, 0, 0.4286]]}}, "values": {"formation_energy_eV_per_atom": -0.089, "energy_above_hull_meV_per_atom": 74, "cohesive_energy_eV_per_atom": 2.44, "band_gap_eV": 0.0, "states_at_fermi_level_per_eV_per_atom": 0.33, "unenhanced_sommerfeld_coefficient_mJ_per_K2_per_mol_of_atoms": 0.77, "density_g_per_cm3": 4.53, "volume_Å3_per_atom": 18.43, "magnetic_order": "none", "dimensions_of_bonding": 3, "is_polar": false, "nearest_neighbours_Å": {"Ga–Ga": 2.85, "Mg–Ga": 2.92}, "neighbours": {"Mg1": "8 Ga at 2.93 Å and 4 Mg (2 at 3.05 and 2 at 3.06 Å) [cuboctahedron]", "Mg2": "9 Ga (1 at 2.92, 4 at 2.94 and 4 at 2.96 Å) and 3 Mg (1 at 3.05 and 2 at 3.06 Å) [cuboctahedron]", "Ga1": "7 Ga (4 at 2.85, 2 at 3.06 and 1 at 3.11 Å) and 5 Mg (1 at 2.92 and 4 at 2.96 Å) [cuboctahedron]", "Ga2": "8 Mg (4 at 2.93 and 4 at 2.94 Å) and 4 Ga (1 at 3.04, 2 at 3.06 and 1 at 3.11 Å) [cuboctahedron]"}, "lowest_mixture_of_other_formulas": [{"formula": "MgGa", "space_group": "Cmcm", "share_of_atoms": 0.571, "formation_energy_eV_per_atom": -0.173, "structure_is_by_analogy": true}, {"formula": "MgGa2", "space_group": "P6_3/mmc", "share_of_atoms": 0.429, "formation_energy_eV_per_atom": -0.149, "structure_is_from": "the Materials Project"}], "energy_above_that_mixture_meV_per_atom": 74}, "notes_on_the_results": {"notes": ["In a separate calculation of its elastic constants at 0 K, a strain lowered the structure's energy, so it came out mechanically unstable. These values are for it undistorted.", "The relaxed crystal is itself among the listed phases, one from Alexandria.", "No moments survive from a start with parallel spins."]}, "run_times": {"relaxation_and_ground_state": ["The learned potential PET-MAD, first guess at the structure, which DFT may not use (7 atoms): 13 s on 4 vCPUs (AMD EPYC).", "r²SCAN single point, 4 runs (7 atoms): from 8 s (288 k-points, light settings) to 17 s (784 k-points) on 4 vCPUs (AMD EPYC), summing to 49 s.", "r²SCAN relaxation, 2 runs (7 atoms, 6 steps): 8 s (288 k-points) and 15 s (784 k-points) on 16 vCPUs (AMD EPYC).", "r²SCAN single point with band energies (7 atoms, 392 k-points, bands at 370 k-points): 10 s on 16 vCPUs (AMD EPYC).", "Together these used 13 vCPU-minutes."]}}